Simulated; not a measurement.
{"formula": "Bi3SbSe6", "space_group": "P2_1/m", "property": "Seebeck coefficient against doping and temperature", "of": {"carriers": "electrons"}, "method": {"name": "Boltzmann equation at a constant relaxation time, on HSE06's bands with spin–orbit coupling, as our own script fitted them to its levels and r²SCAN's", "program": "The DFT code and BoltzTraP2 26.3.1", "known_error": "In our tests on 16 doped crystals with gaps under 1 eV in r²SCAN, it missed 66 measured coefficients by 20 μV/K in the median, and nine in ten by under 70. Our checks add no k-points between the lines that a note describes, so a value can occasionally be off by several times what they show, above all where many bands cross near an edge, as in a supercell."}, "notes": ["Each mass is that of one parabolic band with as many electrons and the same conductivity or Seebeck coefficient. Those are of the electrons alone, and count the undoped crystal's own among them.", "The values without an axis are for grains of all orientations side by side. In so low a symmetry the axes are the conductivity's principal ones, which are found anew at each doping and temperature.", "While one sign of carrier conducts, the coefficient depends on how the relaxation time changes with energy, and not on its length. The second set of values has scattering in proportion to the density of states, which in doped crystals missed measurements by more, nearly always falling short, and sometimes had the wrong sign.", "The highest power factor is sought among the dopings of 10¹⁷ to 10²¹ per cm³ that give the coefficient the carriers' own sign, and leave the Fermi level within 0.5 eV of the gap.", "Doping only moves the Fermi level in the static crystal's bands, which is crude at 10²¹ per cm³. Phonon drag and polarons are left out, and whether the crystal can be so doped or so heated isn't calculated.", "The remaining notes are on the crystal's structure and ground state.", "The ground state's band edges weren't searched for again with spin–orbit coupling, so its gap with that may be too wide. The ground state's two gaps alone don't show whether spin–orbit coupling has inverted the bands.", "Without spin–orbit coupling, the gap in r²SCAN+rVV10 of a compound of Pb, Bi or Po can be far wider than the real one, as it is in PbTe and Bi₂Te₃.", "With spin–orbit coupling a gap in r²SCAN+rVV10 is usually too narrow, unless the bands are inverted, so it needn't be nearer the real one than the gap without."], "caution": "Some of these results are doubtful; see the notes after them.", "values": {"net_doping_per_cm3": [1e+18, 1e+19, 1e+20, 1e+21], "seebeck_coefficient_microvolt_per_K": {"300 K": [-433, -244, -96, -31], "600 K": [-531, -335, -151, -46], "900 K": [-414, -380, -194, -62]}, "seebeck_coefficient_with_scattering_by_density_of_states_microvolt_per_K": {"300 K": [-355, -166, -41, -4], "600 K": [-461, -266, -98, -2], "900 K": [-457, -324, -141, -9]}, "seebeck_coefficient_by_axis_microvolt_per_K": {"best conducting": {"300 K": [-439, -250, -106, -24], "600 K": [-542, -346, -161, -36], "900 K": [-442, -388, -200, -52]}, "second": {"300 K": [-425, -235, -77, -28], "600 K": [-510, -314, -129, -39], "900 K": [-373, -359, -174, -56]}, "third": {"300 K": [-425, -237, -89, -77], "600 K": [-522, -326, -138, -117], "900 K": [-332, -381, -201, -128]}}, "conductivity_over_relaxation_time_1e18_per_ohm_m_s": {"300 K": [0.082, 0.78, 5.9, 22], "600 K": [0.057, 0.56, 4.7, 22], "900 K": [0.078, 0.44, 3.9, 21]}, "conductivity_over_relaxation_time_by_axis_1e18_per_ohm_m_s": {"best conducting": {"300 K": [0.15, 1.4, 11, 45], "600 K": [0.11, 1.1, 9.4, 44], "900 K": [0.15, 0.88, 7.9, 42]}, "second": {"300 K": [0.077, 0.73, 5.0, 15], "600 K": [0.047, 0.46, 3.6, 13], "900 K": [0.06, 0.33, 2.7, 12]}, "third": {"300 K": [0.023, 0.21, 1.5, 6.9], "600 K": [0.015, 0.14, 1.1, 7.4], "900 K": [0.021, 0.11, 0.94, 7.6]}}, "undoped_seebeck_coefficient_microvolt_per_K": {"600 K": -426, "900 K": -292}, "undoped_seebeck_coefficient_with_scattering_by_density_of_states_microvolt_per_K": {"600 K": -680, "900 K": -461}, "undoped_seebeck_coefficient_by_axis_microvolt_per_K": {"best conducting": {"600 K": -499, "900 K": -340}, "second": {"600 K": -343, "900 K": -232}, "third": {"600 K": -224, "900 K": -149}}, "undoped_conductivity_over_relaxation_time_1e18_per_ohm_m_s": {"600 K": 0.0023, "900 K": 0.055}, "undoped_conductivity_over_relaxation_time_by_axis_1e18_per_ohm_m_s": {"best conducting": {"600 K": 0.0041, "900 K": 0.11}, "second": {"600 K": 0.002, "900 K": 0.044}, "third": {"600 K": 0.0007, "900 K": 0.017}}, "undoped_carriers_of_each_sign_per_cm3": {"600 K": 3.1e+16, "900 K": 9.8e+17}, "fermi_level_above_the_conduction_band_bottom_eV": {"300 K": [-0.06, 0.0, 0.09, 0.38], "600 K": [-0.2, -0.08, 0.06, 0.37], "900 K": [-0.32, -0.18, 0.02, 0.35]}, "conductivity_mass_in_electron_masses": {"300 K": [0.34, 0.36, 0.48, 1.3], "600 K": [0.49, 0.5, 0.6, 1.3], "900 K": [0.64, 0.65, 0.73, 1.4]}, "seebeck_mass_in_electron_masses": {"300 K": [0.63, 0.65, 0.74, 1.0], "600 K": [0.67, 0.67, 0.66, 0.78], "900 K": [0.66, 0.66, 0.65, 0.71]}, "highest_power_factor_over_relaxation_time_1e10_W_per_m_K2_s": {"300 K": 6.1, "600 K": 11, "900 K": 15}, "doping_at_that_power_factor_per_cm3": {"300 K": 5e+19, "600 K": 7e+19, "900 K": 1e+20}, "seebeck_coefficient_at_that_power_factor_microvolt_per_K": {"300 K": -140, "600 K": -174, "900 K": -179}, "gap_of_these_bands_eV": 0.86}, "structure": {"cell": {"a": 12.197, "b": 4.093, "c": 12.313, "beta": 107.94}, "sites": [["Bi", "2e", 0.0451, 0.25, 0.3364], ["Bi", "2e", 0.4246, 0.25, 0.8526], ["Bi", "2e", 0.6528, 0.25, 0.5692], ["Sb", "2e", 0.8157, 0.25, 0.0231], ["Se", "2e", 0.0349, 0.25, 0.8861], ["Se", "2e", 0.2344, 0.25, 0.2616], ["Se", "2e", 0.3906, 0.25, 0.0688], ["Se", "2e", 0.431, 0.25, 0.608], ["Se", "2e", 0.752, 0.25, 0.2088], ["Se", "2e", 0.8702, 0.25, 0.5069]], "relaxed_in": "r²SCAN+rVV10", "starting_structure": "a calculated one from the Alexandria database"}, "ground_state": {"method": "r²SCAN+rVV10", "program": "dft", "energy_above_hull_meV_per_atom": 24, "magnetic_order": "none"}, "notes_on_the_results": {"notes": ["The bands are r²SCAN's, corrected by a fit to HSE06's own levels at 35 k-points. Near the edges the fit misses a point that is left out of it by about 5 meV, on average.", "The bands have a gap of 0.86 eV, against a gap of 0.66 eV in r²SCAN with spin–orbit coupling. HSE06 was made self-consistent on a thin k-mesh, which can widen a narrow gap by about 0.05 eV.", "Within 0.3 eV of their bottom, the conduction bands have minima at a point near k = (0.25, 0, −0.08) (2 valleys) and at Γ (one valley, 0.28 eV higher). Here k is in the reciprocal axes of the conventional cell. Valleys with a barrier of under 15 meV between them count as one. Where two bands cross, the interpolation can make the crossing look like a valley.", "The sums count the calculated bands' states within 1.2 eV of the band edges, with BoltzTraP2's limit on the Fermi function's argument (fd._FD_XMAX) set to 60. For the second set, our script finds the mean squared velocity at each energy in bins of 0.005 meV, on up to eight randomly shifted k-meshes.", "BoltzTraP2 interpolated the bands from 769 k-points that symmetry leaves distinct, and misses further points near the edges by about 1 meV. The crystal's lattice planes lie up to 11.7 Å apart, so each k-point near a band edge was put on a line of 12 across the zone, at right angles to those planes. As a check, the sums were repeated with lines of half as many, and with a Fourier series that is smoother from one line to the next, each time with other random shifts. That changes the given tables of Seebeck coefficients and conductivities by 2% or less, with a coefficient's size taken as at least 86 μV/K and at most 500.", "The undoped crystal's own electrons and holes change the coefficient by 10 μV/K or more up to 10¹⁸ per cm³ at 900 K, and the second set's often at heavier doping and lower temperature too. Those values hang on the gap, and on giving electrons and holes the same relaxation time.", "The undoped values hang on the gap, and the coefficient above all on the assumption that electrons and holes have the same relaxation time. At 600 K they hold only for a perfect crystal, since a real one's defects can outnumber so few carriers. At 300 K so few carriers cross the gap that they aren't given."]}, "run_times": {"this_property": ["r²SCAN single point (20 atoms, 18 k-points): 15 s on 4 vCPUs (AMD EPYC 9R14).", "r²SCAN single point (20 atoms, 81 k-points): 10 s on 16 vCPUs (AMD EPYC).", "r²SCAN single point with band energies, 3 runs (20 atoms, 18 k-points): from 15 s (bands at 51 k-points) to 32 s (bands at 48 k-points) on 16 vCPUs (AMD EPYC), summing to 68 s.", "r²SCAN single point with band energies (20 atoms, 18 k-points, bands at 15 k-points): 40 s on 4 vCPUs (Intel Xeon Platinum 8488C).", "r²SCAN+SOC single point with band energies, 12 runs (20 atoms, 18 k-points): from 23 s (bands at 5 k-points) to 2.1 min (bands at 41 k-points) on 16 vCPUs, summing to 14 min.", "Gaussian-process model of a hybrid's correction to the bands, 3 runs: 2 to 3 s each on 4 vCPUs (AMD EPYC), summing to 7 s.", "HSE06+SOC single point with band energies, 5 runs (20 atoms, 8 k-points, bands at 6 k-points, light settings): 2.1 to 2.9 min each on 32 vCPUs (AMD EPYC), summing to 13 min.", "r²SCAN+SOC single point with band energies, 9 runs (20 atoms, 18 k-points): from 64 s to 6.0 min (both of those: bands at 48 k-points) on 16 vCPUs (Intel Xeon), summing to 30 min.", "BoltzTraP2, band interpolation and Boltzmann transport, 3 runs (20 atoms, 17 bands): from 30 s (769 irreducible k-points) to 74 s (649 irreducible k-points) on 4 vCPUs (AMD EPYC), summing to 2.6 min.", "BoltzTraP2, band interpolation and search for valleys (20 atoms, 17 bands, 344 irreducible k-points): 16 s on 4 vCPUs (AMD EPYC).", "Together these used 19 vCPU-hours."]}}